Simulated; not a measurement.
{"formula": "Y3Mg3Rh2Zn", "space_group": "P-62m", "property": "optical response and colour of a metal", "method": {"name": "r²SCAN", "program": "dft", "known_error": "In our tests on 21 metals, its reflectance near 633 nm missed the measured one by 4 percentage points in the median, but by 19 to 28 in copper, TiN and AuAl₂, and in an earlier test by 38 in VN."}, "notes": ["The spectrum is that of independent particles, without local fields or spin–orbit coupling. The free electrons' damping isn't calculated, but taken as 0.1 eV. The transitions between bands are smeared by 0.1 eV, and their lifetimes, which would smooth peaks and dips, are left out.", "A reflectance is a flat surface's at normal incidence, and the colour is that of its mirror reflection in daylight. They and ε are means over polarisations. The film is free-standing and has that mean ε, and the sunlight is AM1.5G. The sphere is far smaller than the wavelength, and a value for a range is a mean over photon energy.", "The lowest plasmon is taken as the first energy at which ε₁ rises through zero with an ε₂ under 2, or under 5 if that zero is sharp. The strongest peak of energy loss can lie far higher. Over 8 eV ε₁ often grazes zero, so the plasmon can be many eV wide, and another zero could have counted. Its energy hasn't been tested against measurement."], "values": {"unscreened_plasma_energy_of_free_electrons_eV": 3.56, "least_unscreened_plasma_energy_over_polarisations_eV": 2.8, "polarisation_of_plasmon_and_onset": "along c", "lowest_plasmon_eV": 12.37, "interband_onset_eV": null, "reflectance_percent": {"450 nm": 61, "550 nm": 60, "633 nm": 59, "650 nm": 59}, "permittivity_at_633_nm": {"ε1": -5.2, "ε2": 19}, "interband_ε2": {"0.5 eV": 101, "0.75 eV": 43, "1 eV": 35, "1.25 eV": 35, "1.5 eV": 28, "2 eV": 19, "3 eV": 11, "5 eV": 4.2}, "plasmonic_quality_−ε1/ε2_at_633_nm": 0.27, "colour_CIELAB": {"L*": 82, "a*": 0, "b*": 0, "C*": 0}, "sunlight_absorbed_by_an_opaque_piece_percent": 35, "daylight_through_a_10_nm_film_percent": 23, "width_of_hyperbolic_range_eV": 0.0, "absorption_of_a_small_sphere_in_water_um2_per_um3": {"400 to 700 nm": 17, "700 to 1350 nm": 4.9}, "mean_interband_ε2_from_800_to_2500_nm": 43}, "structure": {"cell": {"a": 7.369, "c": 4.041}, "sites": [["Y", "3f", 0.4195, 0, 0], ["Mg", "3g", 0.7516, 0, 0.5], ["Rh", "2d", "1/3", "2/3", 0.5], ["Zn", "1a", 0, 0, 0]], "relaxed_in": "r²SCAN", "starting_structure": "a calculated one from the Open Quantum Materials Database"}, "ground_state": {"method": "r²SCAN", "program": "dft", "energy_above_hull_meV_per_atom": 30, "magnetic_order": "none"}, "notes_on_the_results": {"notes": ["The free electrons' plasma energy is 3.56 eV (2.8 across c and 4.7 along c). The plasmon is given for light polarised along c, where the crystal conducts best. With the transitions between bands, the lowest plasmon lies at 12.37 eV, where that polarisation's ε₁ rises through zero and ε₂, with the free electrons' part, is 0.70.", "Up to 8 eV, the mean ε₂ of the transitions between bands has a local peak of 3.5 at 6.7 eV. For light polarised along c, the ε₂ of the transitions between bands is already over 1 at 0.3 eV, the lowest energy that is looked at, so no onset is given. A clear window, in which it stays under 1 just above the plasmon, is looked for only where the plasmon lies under 5 eV.", "At 633 nm, depending on the polarisation, it reflects 61% across c and 55% along c, a contrast of 6 points.", "The absorption of a small sphere of it in water has no strong, clear peak between 0.5 and 5 eV, but rises to 121 μm² per μm³ by 5 eV. The sphere's plasmon needs ε₁ near −3.5 and a small ε₂."]}, "run_times": {"this_property": ["r²SCAN single point with independent-particle optics (9 atoms, 396 k-points, 137 bands, k·p interpolation between the k-points): 1.8 min on 4 vCPUs (AMD EPYC)."]}}